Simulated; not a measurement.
{"formula": "Li2PdTeO6", "space_group": "R3", "property": "band gap", "method": {"name": "HSE06, without phonons or spin–orbit coupling, but for the values that name the coupling", "program": "dft", "known_error": "We have no test on such crystals, and in our tests on nine compounds of Pd, Pt or Ir without moments, none an oxide, fluoride or chloride, HSE06 missed the measured gap by 0.3 eV on average, either way."}, "notes": ["If this gap lies between the filled and the empty d levels of Pd, excitations within that shell can absorb light far below it.", "HSE06's band edges were sought on its k-mesh, at points where the ground state's bands lie at or near their edges, and where its own levels pointed to a narrower gap. So a place that symmetry doesn't fix is usually taken from those bands, and is only rough.", "The change that spin–orbit coupling makes to the gap is from HSE06 made self-consistent with it.", "Coordinates of k are in the reciprocal axes of the conventional cell."], "structure": {"cell": {"a": 5.124, "c": 14.273}, "sites": [["Li", "3a", 0, 0, 0], ["Li", "3a", 0, 0, 0.2597], ["Pd", "3a", 0, 0, 0.4658], ["Te", "3a", 0, 0, 0.79], ["O", "9b", 0.0013, 0.6385, 0.0517], ["O", "9b", 0.0371, 0.3531, 0.5373]], "relaxed_in": "r²SCAN", "starting_structure": "a calculated one, made by putting other elements into a structure from the Materials Project or the Crystallography Open Database and relaxing it with the learned potential PET-OMat"}, "values": {"band_gap_eV": 3.69, "gap_type": "direct", "valence_top_at": "near k = (0.51, −0.23, 0.72)", "conduction_bottom_at": "near k = (0.51, −0.23, 0.72)", "least_direct_gap_eV": 3.69, "band_gap_with_spin_orbit_eV": 3.66, "least_direct_gap_with_spin_orbit_eV": 3.66}, "ground_state": {"method": "r²SCAN", "program": "dft", "energy_above_hull_meV_per_atom": 0, "band_gap_eV": 2.34, "band_gap_with_spin_orbit_eV": 2.32, "magnetic_order": "none"}, "run_times": {"this_property": ["HSE06 single point with band energies, 2 runs (10 atoms): 13 s (50 k-points, bands at 3 k-points) and 23 s (98 k-points, bands at 5 k-points) on 16 vCPUs (AMD EPYC).", "HSE06+SOC single point with band energies (10 atoms, 50 k-points, bands at 3 k-points): 1.9 min on 16 vCPUs (AMD EPYC).", "Together these used 39 vCPU-minutes."]}}